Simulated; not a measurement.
{"formula": "Sr2Au4Ga3Si", "space_group": "P-4m2", "property": "plasma frequency and Fermi velocity", "method": {"name": "r²SCAN", "program": "The DFT code and BoltzTraP2 26.3.1", "known_error": "In our tests on 28 metals, its plasma frequencies missed the measured ones by 13% in the median and were mostly too high, most of all in the magnets Fe and FeSn, at 1.7 and 2.6 times the measured."}, "notes": ["BoltzTraP2 interpolated the bands from 654 irreducible k-points. The sums over the Fermi surface are at 300 K, without spin–orbit coupling. The plasma frequency is Drude's, unscreened. All electrons are taken to have one mean free path λ, which isn't calculated. Correlations that make electrons heavier are left out."], "values": {"plasma_frequency_eV": 4.83, "rms_fermi_velocity_1e5_m_per_s": 7.07, "resistivity_times_mean_free_path_1e-16_ohm_m2": 15.4, "lowest_plasma_frequency_eV": 2.33, "highest_plasma_frequency_eV": 5.68, "resistivity_times_mean_free_path_along_best_axis_1e-16_ohm_m2": 11.1, "resistivity_times_mean_free_path_along_worst_axis_1e-16_ohm_m2": 69.4}, "structure": {"cell": {"a": 4.496, "c": 10.412}, "sites": [["Sr", "2g", 0, 0.5, 0.2531], ["Au", "1a", 0, 0, 0], ["Au", "1b", 0.5, 0.5, 0], ["Au", "2g", 0, 0.5, 0.6229], ["Ga", "1c", 0.5, 0.5, 0.5], ["Ga", "2g", 0, 0.5, 0.8724], ["Si", "1d", 0, 0, 0.5]], "relaxed_in": "r²SCAN", "starting_structure": "a calculated one from the Alexandria database"}, "ground_state": {"method": "r²SCAN", "program": "dft", "energy_above_hull_meV_per_atom": 19, "magnetic_order": "none"}, "notes_on_the_results": {"notes": ["The plasma frequency is 5.68 eV in the ab plane and 2.33 along c, with a root mean square of 4.83. On their own k-mesh, these sums have 0.38 states per eV and atom at the Fermi level.", "The resistivity times λ is 11.1 × 10⁻¹⁶ Ω m² in the ab plane and 69.4 along c, with a harmonic mean of 15.4."]}, "run_times": {"this_property": ["r²SCAN single point with band energies (10 atoms, 216 k-points, bands at 50 k-points): 31 s on 4 vCPUs (AMD EPYC).", "r²SCAN single point with band energies, 6 runs (10 atoms, 216 k-points): from 19 s (bands at 105 k-points) to 83 s (bands at 320 k-points) on 16 vCPUs, summing to 3.9 min.", "BoltzTraP2, band interpolation and Boltzmann transport, 4 runs (10 atoms, 7 bands): from 5 s (105 irreducible k-points) to 13 s (654 irreducible k-points) on 4 vCPUs (AMD EPYC), summing to 32 s.", "Together these used 67 vCPU-minutes."]}}